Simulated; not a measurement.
{"formula": "C18H12N2NiO4", "space_group": "C2/m", "property": "orbital make-up of the electronic states", "method": {"name": "r²SCAN+rVV10, with Löwdin's projections of the states", "program": "our DFT code", "known_error": "In our tests on 61 crystals, our DFT code and VASP agreed within 0.05 eV on a centre and 1 point on a share nine times in ten, but another choice of orbitals often changes a share by 10 to 60% of itself, and typically moves a centre by 0.1 eV, or by 0.3 for an early metal's d and 0.7 for a metal's p."}, "notes": ["Our DFT code projects the states on free atoms' orbitals, made orthogonal by Löwdin's method, and our own script averages over energy, so counts and shares are approximate.", "A shell's centre is the mean energy of the middle 80% of its filled states, over all its element's atoms, and its marks are the means around their 10% and 90% points. Its count includes its share of the bonds, so a formally empty shell has one too.", "Energies are from the valence-band top, and states are counted down to −12 eV. A shell may have gaps between its marks, so its centre is a mean and needn't be a level. Weight in a distant band can pull a mark far out, and the centre too.", "The shares of the highest filled and the lowest empty state are means over any states that are degenerate with them. Those within 0.3 eV can differ, since a flatter band nearby can outweigh that state.", "The rest of the states lies in shells that aren't named, such as most elements' outer s, or in no orbital, as between the atoms. Most metals' empty p shells aren't projected on, so their neighbours' counts and shares take in part of that weight.", "The remaining notes are on the crystal's structure and ground state.", "Without a U, the gap in r²SCAN+rVV10 of a compound with moments on an open d shell can be several times too narrow.", "r²SCAN+rVV10 can choose the wrong magnetic order, or give one to a crystal that really has none."], "caution": "Some of these results are doubtful; see the notes after them.", "values": {"filled_shells": {"N 2p": {"electrons_per_atom": 3.4, "centre_eV": -5.02, "lower_mark_eV": -9.3, "upper_mark_eV": -2.1}, "H 1s": {"electrons_per_atom": 0.7, "centre_eV": -6.44, "lower_mark_eV": -10.1, "upper_mark_eV": -3.8}, "Ni 3d": {"electrons_per_atom": 8.2, "centre_eV": -1.5, "lower_mark_eV": -4.4, "upper_mark_eV": -0.3}, "C 2p": {"electrons_per_atom": 2.6, "centre_eV": -5.41, "lower_mark_eV": -9.4, "upper_mark_eV": -2.0}, "O 2p": {"electrons_per_atom": 4.7, "centre_eV": -4.04, "lower_mark_eV": -7.7, "upper_mark_eV": -1.3}}, "shares_within_0.3_eV_of_the_valence_band_top_percent": {"Ni 3d": 41, "O 2p": 21, "N 2p": 21, "C 2p": 7, "H 1s": 2, "the rest": 9}, "shares_within_0.3_eV_of_the_conduction_band_bottom_percent": {"C 2p": 68, "N 2p": 26, "Ni 3d": 2, "the rest": 3}, "shares_of_the_highest_filled_state_percent": {"Ni 3d": 40, "N 2p": 21, "O 2p": 21, "C 2p": 8, "H 1s": 2, "the rest": 9}, "shares_of_the_lowest_empty_state_percent": {"C 2p": 69, "N 2p": 26, "O 2p": 1, "the rest": 4}}, "structure": {"cell": {"a": 15.401, "b": 10.169, "c": 11.12, "beta": 115.2}, "sites": [["N", "4i", 0.1209, 0, 0.3369], ["N", "4i", 0.1565, 0, 0.9926], ["H", "4i", 0.3649, 0, 0.5652], ["H", "4i", 0.4672, 0, 0.2612], ["H", "8j", 0.1334, 0.3765, 0.1736], ["H", "8j", 0.1213, 0.2018, 0.3454], ["H", "8j", 0.142, 0.2126, 0.5778], ["H", "8j", 0.1617, 0.202, 0.9862], ["H", "8j", 0.1598, 0.2126, 0.7649], ["Ni", "4i", 0.1324, 0, 0.1594], ["C", "4g", 0, 0.2166, 0], ["C", "4g", 0, 0.3634, 0], ["C", "4i", 0.1432, 0, 0.6006], ["C", "4i", 0.153, 0, 0.7386], ["C", "4i", 0.3048, 0, 0.3017], ["C", "4i", 0.4062, 0, 0.4032], ["C", "4i", 0.4244, 0, 0.5373], ["C", "4i", 0.4817, 0, 0.3657], ["C", "8j", 0.0754, 0.4319, 0.0985], ["C", "8j", 0.1261, 0.1129, 0.4016], ["C", "8j", 0.1371, 0.1174, 0.5317], ["C", "8j", 0.1591, 0.1125, 0.9318], ["C", "8j", 0.1573, 0.1173, 0.8067], ["O", "8j", 0.0522, 0.1613, 0.1081], ["O", "8j", 0.2378, 0.3916, 0.7382]], "relaxed_in": "r²SCAN+rVV10", "starting_structure": "a measured one from the Crystallography Open Database"}, "ground_state": {"method": "r²SCAN+rVV10", "program": "our DFT code", "energy_above_hull_meV_per_atom": 198, "magnetic_order": "antiferromagnetic"}, "notes_on_the_results": {"notes": ["What a shell has below the lowest energy that is counted, as in the 2s bands of N, O and F, is left out, so its count can be short. That limit may run through a band here, so the marks and centres of H 1s may depend on it.", "The remaining notes are on the crystal's structure and ground state.", "Its volume ends 5% smaller and its cell's a ends 7% shorter than in the measured structure from which it began."]}, "run_times": {"this_property": ["Our DFT code, r²SCAN+rVV10 single point with density of states (148 atoms, 3×3×3 k-mesh, 120-point k-mesh for the density of states, spin-polarised): 33 min on 16 vCPUs (AMD EPYC)."]}}